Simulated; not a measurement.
{"formula": "MnZrF6", "space_group": "Fm-3m", "property": "lattice thermal conductivity", "of": {"temperature_K": 300}, "method": {"name": "harmonic phonons by finite displacements in r²SCAN+U", "program": "Our DFT code for the forces and phonopy 4.13 for the interpolation, with our own scripts for the force constants and sums", "known_error": "In our tests of r²SCAN, 11 of 136 crystals with a measured structure had an imaginary mode, and in 7 crystals whose lowest mode was at 20i to 73i cm⁻¹, VASP's lay within 9 cm⁻¹ of it."}, "notes": ["Its magnetic state has less symmetry than its space group, as has any distortion that comes with it, which can split modes, and where it makes two kinds of one named point, the softer is listed.", "The remaining notes are on the crystal's structure and ground state.", "In our tests on five chlorides and bromides, the gap in r²SCAN with a U was up to 1.5 eV too narrow. We have tested no fluoride, whose gap may be several eV too narrow.", "r²SCAN+U can choose the wrong magnetic order, or give one to a crystal that really has none."], "caution": "Some of these results are doubtful; see the notes after them.", "values": {"conductivity_W_per_m_K": null}, "structure": {"cell": {"a": 8.249}, "sites": [["Mn", "4a", 0, 0, 0], ["Zr", "4b", 0.5, 0.5, 0.5], ["F", "24e", 0.2559, 0, 0]], "relaxed_in": "r²SCAN+U (U = 1.7 eV on Mn)", "starting_structure": "a calculated one from the Materials Project"}, "ground_state": {"method": "r²SCAN+U", "program": "our DFT code", "energy_above_hull_meV_per_atom": 17, "magnetic_order": "antiferromagnetic"}, "notes_on_the_results": {"notes": ["No conductivity was calculated, since the Boltzmann equation needs every phonon to be real.", "There are imaginary modes at 2 of the 4 wavevectors that were calculated. The lowest calculated mode is 20i cm⁻¹ at Γ. It has 100% of its kinetic energy on F. F moves furthest. So the crystal would probably distort at 0 K, unless zero-point motion prevents it. Heat can make such a structure stable, which harmonic phonons can't show.", "The remaining notes are on the crystal's structure and ground state.", "The crystal lies 17 meV per atom above another structure of this formula, one from our own calculations in space group C2/m."]}, "run_times": {"this_property": ["Our DFT code, r²SCAN+U single point, 12 runs (16 atoms, 32 k-points, spin-polarised): 22 to 41 s each on 4 vCPUs, summing to 7.0 min.", "Our DFT code, r²SCAN+U single point, 16 runs (32 atoms, 16 k-points, spin-polarised): 19 to 30 s each on 16 vCPUs, summing to 6.3 min.", "Our DFT code, PBEsol+U single point, 2 runs (16 atoms, spin-polarised): 8 s (32 k-points) and 19 s (196 k-points) on 4 vCPUs (Intel Xeon).", "Our DFT code, PBEsol+U relaxation (16 atoms, 32 k-points, spin-polarised, 4 steps): 12 s on 4 vCPUs (Intel Xeon).", "Our DFT code, PBEsol+U single point with band energies, 2 runs (16 atoms, 196 k-points, spin-polarised): 11 s (bands at 40 k-points) and 12 s (bands at 30 k-points) on 16 vCPUs (AMD EPYC).", "Our DFT code, PBEsol+U DFPT permittivity and Born charges with their ground state (16 atoms, 32 k-points, further k-points of its own for the field's response, spin-polarised): 28 s on 16 vCPUs (AMD EPYC).", "phonopy, phonon spectrum and thermal properties from given force constants (8 atoms): 2 s on 4 vCPUs (AMD EPYC).", "phonopy, phonon density of states from given force constants (8 atoms): 1 s on 4 vCPUs (AMD EPYC).", "Together these used 2.4 vCPU-hours."]}}